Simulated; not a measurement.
{"formula": "Pb2Bi2Se2S3", "space_group": "P-3m1", "property": "electric field gradients and quadrupole couplings", "method": {"name": "r²SCAN+rVV10", "program": "dft", "known_error": "In our tests on 74 crystals, 83 quadrupole couplings of various elements lay typically 10% from the measured ones, and within 25% four times in five, though small ones can be far off."}, "notes": ["The gradients are for atoms at rest. Vzz is the tensor's principal value of largest size. A coupling is the size of eQVzz/h, for the isotope's tabulated quadrupole moment Q (Stone, IAEA, INDC(NDS)-0833, 2021, and for Bi arXiv:2503.19488). A site's number counts its element's sites in the structure's order. The gradients are calculated with harder PAW data than usual, which can change the gradients at elements other than Bi by about a tenth.", "Spin–orbit coupling is left out, which can move the gradients at and beside Pb and Bi. In our tests it moved some heavy elements' by next to nothing, and Bi's in Bi₂Se₃ by over half.", "The remaining notes are on the crystal's structure and ground state.", "The ground state's two gaps alone don't show whether spin–orbit coupling has inverted the bands.", "Without spin–orbit coupling, the gap in r²SCAN+rVV10 of a compound of Pb, Bi or Po can be far wider than the real one, as it is in PbTe and Bi₂Te₃.", "With spin–orbit coupling a gap in r²SCAN+rVV10 is usually too narrow, unless the bands are inverted, so it needn't be nearer the real one than the gap without."], "values": {"sites": {"Pb": {"Vzz_1e21_V_per_m2": -0.72, "asymmetry": 0.0}, "Bi": {"Vzz_1e21_V_per_m2": 0.019, "asymmetry": 0.0, "Vzz_axis": "along c", "isotope": "209Bi", "quadrupole_coupling_size_MHz": 0.19, "highest_NQR_line_MHz": 0.032}, "Se": {"Vzz_1e21_V_per_m2": -3.85, "asymmetry": 0.0}, "S1": {"Vzz_1e21_V_per_m2": 0.87, "asymmetry": 0.0, "isotope": "33S", "quadrupole_coupling_size_MHz": 1.47, "highest_NQR_line_MHz": 0.733}, "S2": {"Vzz_1e21_V_per_m2": 1.38, "asymmetry": 0.0, "isotope": "33S", "quadrupole_coupling_size_MHz": 2.31, "highest_NQR_line_MHz": 1.16}}}, "structure": {"cell": {"a": 4.138, "c": 16.522}, "sites": [["Pb", "2d", "1/3", "2/3", 0.1061], ["Bi", "2c", 0, 0, 0.3208], ["Se", "2d", "1/3", "2/3", 0.4144], ["S", "1a", 0, 0, 0], ["S", "2d", "1/3", "2/3", 0.789]], "relaxed_in": "r²SCAN+rVV10", "starting_structure": "a guess, made by putting other elements into another crystal's structure, and relaxing or resizing it with learned potentials"}, "ground_state": {"method": "r²SCAN+rVV10", "program": "dft", "energy_above_hull_meV_per_atom": 4, "magnetic_order": "none"}, "notes_on_the_results": {"notes": ["By Löwdin's projections, Bi's p orbital along the axis of Vzz holds 0.76 electrons, and the two across it 0.77 each on average. These counts move charge from anions to cations, so they compare only between sites with like neighbours, and to about 0.03 electron. In our tests an imbalance of under 0.2 electron followed the gradient poorly."]}, "run_times": {"this_property": ["r²SCAN+rVV10 single point with electric field gradients (9 atoms, 225 k-points, 800 eV cutoff): 59 s on 4 vCPUs (Intel Xeon).", "r²SCAN+rVV10 single point (9 atoms, 225 k-points): 38 s on 4 vCPUs (Intel Xeon).", "Together these used 6.5 vCPU-minutes."]}}